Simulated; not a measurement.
{"formula": "Pb2TiGeO6", "space_group": "P4mm", "property": "relaxed structure and formation energy", "method": {"name": "r²SCAN", "program": "dft", "known_error": "On oxides and halides in our tests, it missed measured formation enthalpies by 0.07 eV per atom and volumes by 1% on average. Its competing phases and elements may have used any of our builds. Put on one zero, their energies agreed within 0.13 meV per atom in nine of ten, but about one magnetic run in fifty ended in another state."}, "notes": ["A learned potential took the relaxation's first steps, and DFT finished it. No distortion of lower symmetry was looked for, except any that an order of spins or orbitals brings, so the crystal may be unstable against one.", "The values with spin–orbit coupling rest on a further run, with no atom moved. All the others leave it out. In our tests on four compounds of Pb, formation energies lay 0.12 eV per atom below measured enthalpies on average without the coupling, and 0.03 below with it.", "The hull is built from a list of measured and predicted phases of these elements, in the same method. Most of those were relaxed by a learned potential and then loosely by DFT, which in a few left the potential's cell as it was.", "In our tests the cohesive energies of 22 transition metals missed by 0.4 eV per atom on average, and a compound carries its elements' errors in proportion.", "Without spin–orbit coupling, which lowers free atoms of Tl, Pb, Bi and Po, the cohesive energy is too high.", "A label such as O1 counts that element's sites, in the structure's order.", "The formation energy is relative to fcc Pb, ω-Ti (lower in r²SCAN than its usual form), diamond Ge and O₂ molecules.", "Our list of phases has no other structure of this formula, so none was compared.", "The gap in r²SCAN is typically 20 to 30% too narrow, by our tests."], "values": {"formation_energy_eV_per_atom": -2.045, "energy_above_hull_meV_per_atom": 51, "cohesive_energy_eV_per_atom": 5.17, "band_gap_eV": 2.28, "gap_is_direct": false, "least_direct_gap_eV": 2.4, "density_g_per_cm3": 8.01, "volume_Å3_per_atom": 13.08, "magnetic_order": "none", "formation_energy_with_spin_orbit_eV_per_atom": -1.98, "band_gap_with_spin_orbit_eV": 2.21, "least_direct_gap_with_spin_orbit_eV": 2.27, "dimensions_of_bonding": 3, "is_polar": true, "nearest_neighbours_Å": {"Ge–O": 1.74, "Ti–O": 1.74, "Pb–O": 2.5}, "neighbours": {"Pb": "8 O (4 at 2.50 and 4 at 2.75 Å)", "Ti": "5 O (1 at 1.74 and 4 at 1.97 Å) [TiO₅ square pyramid]", "Ge": "5 O (1 at 1.74 and 4 at 1.89 Å) [GeO₅ square pyramid]", "O1": "1 Ti at 1.74 Å and 4 Pb at 2.75 Å", "O2": "1 Ge at 1.74 Å and 4 Pb at 2.75 Å", "O3": "1 Ge at 1.89 Å, 1 Ti at 1.97 Å (Ge–O–Ti 149°) and 2 Pb at 2.50 Å"}, "shortest_distances_of_other_pairs_Å": {"Pb–Ge": 3.42, "Pb–Ti": 3.42, "Pb–Pb": 3.73, "Ti–Ge": 3.73}, "lowest_mixture_of_other_formulas": [{"formula": "PbGeO3", "space_group": "R-3", "share_of_atoms": 0.5, "formation_energy_eV_per_atom": -1.647, "structure_is_from": "the Materials Project"}, {"formula": "PbTiO3", "space_group": "P4mm", "share_of_atoms": 0.5, "formation_energy_eV_per_atom": -2.544, "structure_is_from": "the Materials Project"}], "energy_above_that_mixture_meV_per_atom": 51}, "structure": {"cell": {"a": 5.272, "c": 4.706}, "sites": [["Pb", "2c", 0.5, 0, 0], ["Ti", "1a", 0, 0, 0.4629], ["Ge", "1b", 0.5, 0.5, 0.4626], ["O", "1a", 0, 0, 0.832], ["O", "1b", 0.5, 0.5, 0.8334], ["O", "4d", 0.2556, 0.2556, 0.3534]], "relaxed_in": "r²SCAN", "before_relaxation": {"source": "a calculated one from the Alexandria database", "space_group": "P4mm", "cell": {"a": 5.309, "c": 4.894}, "sites": [["Pb", "2c", 0.5, 0, 0], ["Ti", "1a", 0, 0, 0.4552], ["Ge", "1b", 0.5, 0.5, 0.4561], ["O", "1a", 0, 0, 0.8123], ["O", "1b", 0.5, 0.5, 0.8157], ["O", "4d", 0.255, 0.255, 0.3414]]}}, "notes_on_the_results": {"notes": ["Through its 8 O, Pb shares faces with 4 Pb, edges with 2 Ti and 2 Ge, and corners with 4 Pb, 2 Ti and 2 Ge. Through its 5 O, Ti shares edges with 4 Pb, and corners with 4 Pb and 4 Ge. Through its 5 O, Ge shares edges with 4 Pb, and corners with 4 Pb and 4 Ti.", "No moments survive from a start with parallel spins.", "The band gap is indirect, from M to Γ. The least direct gap lies at M."]}, "run_times": {"relaxation_and_ground_state": ["The learned potential PET-MAD, first guess at the structure, which DFT may not use (10 atoms): 21 s on 4 vCPUs (AMD EPYC).", "r²SCAN single point, 2 runs (10 atoms): 7 s (48 k-points) and 15 s (72 k-points, spin-polarised) on 4 vCPUs (Intel Xeon).", "r²SCAN relaxation, 2 runs (10 atoms): 12 s (288 k-points, 2 steps) and 15 s (72 k-points, 7 steps) on 4 vCPUs (Intel Xeon).", "r²SCAN single point with band energies, 2 runs (10 atoms, 72 k-points): 8 s (bands at 6 k-points) and 20 s (bands at 54 k-points) on 4 vCPUs (Intel Xeon).", "r²SCAN+SOC single point with band energies (10 atoms, 48 k-points, bands at 11 k-points): 18 s on 4 vCPUs (Intel Xeon).", "Together these used 7.7 vCPU-minutes."]}}